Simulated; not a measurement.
{"title": "HCl breaking the C–Si back bond of (*Si)₂(*SiCl)CCl, on Si(100)-(2×1), with one Cl on each dimer atom", "sort": "cleavage of a back bond", "process": "chemical etching, by neutral molecules or atoms in a vacuum, with no ions, light or solvent", "equation": "(*Si)₂(*SiCl)CCl + HCl(g) → (*Si)(*SiCl)CHCl + *SiCl", "notation": "A star marks an atom that is bound to the rest of the solid, a dot a dangling bond, and (g) one molecule or atom in the gas.", "surface": "Si(100)-(2×1), with one Cl on each dimer atom. C took the place of the reacting Si atom.", "molecules": ["HCl, hydrogen chloride"], "series": [{"series": "A molecule breaks one of a surface atom's bonds (the etchant: HCl; the proton's relay: none; the surface: Si(100)-(2×1), with one Cl on each dimer atom; the site: 1; the atom's end groups: Cl; the atom's bonds to the solid: 3; the reacting element: C; the kind of bond: one to the solid)", "what_changes": "the bond", "here": "to *Si (a back bond), with H going to the reacting atom"}, {"series": "A molecule breaks one of a surface atom's bonds (the etchant: HCl; the proton's relay: none; the surface: Si(100)-(2×1), with one Cl on each dimer atom; the site: 1; the atom's end groups at first: Cl; the reacting element: C; the kind of bond: one to the solid; the earlier steps' gas: Cl₂)", "what_changes": "the number of earlier steps on that atom, and where an atom has unlike bonds the one that breaks", "here": "0, (*Si)₂(*SiCl)CCl, bond to *Si (a back bond), with H going to the reacting atom"}, {"series": "A molecule breaks one of a surface atom's bonds (the etchant: HX; the proton's relay: none; the surface: Si(100)-(2×1), with one X on each dimer atom; the site: 1; the bond: to *Si (a back bond), with H going to the reacting atom; the atom's end groups: X; the atom's bonds to the solid: 3; the reacting element: C)", "what_changes": "the halogen X", "here": "Cl"}], "method": {"slab": "The slab was cut from the bulk crystal, with 7 atomic layers and an H-capped back. The lowest 2 layers and their H are held. For this record DFT relaxed all but the 32 held atoms of the slab's 80 (Si₅₅CH₁₆Cl₈), in a periodic cell of 10.87 by 10.87 Å at 90° (1.18 nm²) that is 27.5 Å high. The cell's sides and the held atoms' places were set beforehand, with our DFT code, another plane-wave PAW code.", "dft": "Plane-wave PAW DFT in VASP 6.6.1, with a cutoff of 500 eV, a 2×2 mesh of k-points shifted from Γ by 0.5 and 0.5 of a step, Gaussian smearing of 0.01 eV and a dipole correction. Each gas is one molecule in a box, at the same cutoff. The PAW datasets are VASP's C_GW_new, Cl_h, H_GW and Si, whose projectors are applied in real space on slabs. Structures were converged on r²SCAN+rVV10's own forces, to 0.03 eV/Å unless a doubt says otherwise, by our optimiser, in which a learned potential only chooses the next point. Each energy is then a single point from a fresh start, with its total moment held at a whole number. Where a closed shell on a slab had orbitals that polarise easily, or a narrow gap, a start with opposed moments was tried too, and a triplet if that won, if the gap was narrow or, in r²SCAN+rVV10, if one atom had filled and empty levels close together. A molecule with a small gap was tried at other total moments. Other methods began from r²SCAN+rVV10's moments, and on a slab kept an open shell's total. The lowest state is given, and that search can miss a lower one. The values in HSE06-D3(BJ), rev-vdW-DF2 and RPBE are such single points on r²SCAN+rVV10's structures, and not those methods' own minima or saddles. RPBE has no dispersion term, so can put a state that dispersion binds, as it does a large adsorbed molecule, far too high. Short launches in RPBE start each run, seed its spins, and print the charges of r²SCAN+rVV10's orbitals, which they then hold still. Their energies and forces, of which VASP can warn, aren't used. HSE06's exact exchange is on VASP's coarser grid (PRECFOCK = Fast), which by an estimate puts about 1% of such cases off by 0.02 to 0.05 eV, or over 10% of a small value.", "search": "Paths were searched with the potential PET-MAD (PET-MAD-S 1.6, learned from r²SCAN without spin), with D3(BJ) added. From 2 choices of reacting atoms it relaxed 96 poses with the bonds half made, tried to climb from 2 of them to saddles, and drove the bonds from 10 other starts, and found 7 paths, repeats included. 2 of the lowest paths were then tried in DFT. The record gives one that runs downhill from the gas if there is one, and otherwise the lowest, preferring those without side reactions. Each saddle has a negative curvature in DFT, and was followed down on both sides. A lower path, or another reaction altogether, may exist. Any barrier between the gas and the path's start wasn't searched for in DFT. Beside those counts, a second search from 22 new starts, with another learned potential, offered DFT one further path. The lowest product was also sought by a second search, from new starts.", "clusters": "A value “on a cluster” is the slab's in HSE06-D3(BJ), plus the named method's less HSE06-D3(BJ)'s on CH16Cl2Si8, which is cut from each structure around the reacting atoms, with H on its 15 cut bonds. A gas is its own cluster. Those runs are PySCF's, all-electron and scalar-relativistic (X2C), with density fitting and no counterpoise correction. The functionals are in x2c-TZVPPall with added diffuse functions, and the VV10 and rVV10 terms are evaluated on densities that were converged without them. Whatever the cluster leaves out, such as most of a molecule's binding by dispersion, stays the hybrid's. As a test of the cut, the change from r²SCAN+rVV10 to HSE06-D3(BJ) in the barrier differs by 0.02 eV between cluster and slab, or 1% of that value. In six steps of deposition, ωB97M-V's values on a cluster lay a mean 0.07 eV (6%) from its values on the whole slab in our DFT code, mostly binding more, and 0.19 eV (25%) for one adsorption.", "zero_point_terms": "They are harmonic, from the vibrations of 10 atoms at and around the reacting bonds, with all the others held. DFT's are from central differences of 0.03 Å, which soften the turning of an X–H, so that a free H₂'s or HF's reads up to about 200i cm⁻¹. "}, "known_errors": ["Where 17 saddles from the same search were set against experiments, mostly for small molecules on silicon and metals, r²SCAN+rVV10's energy from the gas was off by 0.38 eV on average (70% of their mean size), and too low in 16. Against seven measured activation energies of eliminations from silanes, halodisilanes and germanes in the gas, r²SCAN+rVV10 with zero-point terms was off by 0.18 eV on average (8%), and missed our mark on the changes between like reactions (0.28 eV off, or about 100% of their mean size). On those molecules ωB97M-V (7%) and CCSD(T) (5%) met our marks. The highest step of one atom's removal didn't predict the measured activation energies of eight whole etches of Si and SiO₂, and missed our mark. Three of those, all by halogens or their atoms, had a stage for which no path to a stable product was found, and the other five were off by 0.8 eV on average (about 80%). These checks, and any counts of repeated searches, are from calculations in our DFT code, another code. The quickest 26 of 28 steps that were searched afresh in both codes had the same sort of outcome, though in one a search found only a part of the path. Their r²SCAN+rVV10 barriers and other energies differed by a mean 0.018 eV (under 2%), and by at most 0.05 eV but for two reaction energies (0.13 and 0.28 eV), whose searches probably found different products. The other 2 weren't compared.", "In a random 44 steps with a whole barrier, a harder search from another seed moved that by a mean 0.04 eV (3%), and lowered no highest saddle by over 0.05 eV, but in two it found only a barrier 0.3 or 0.5 eV (5 or 48%) higher. Of eight with a partial or stray path, it lowered one by 1.05 eV (75% of those barriers' mean). Of 11 with no barrier, it gave a saddle in one. ", "Energies are electronic ones, extrapolated to no smearing, with no zero-point, thermal or entropy terms and no spin–orbit coupling. They hold for this slab and coverage, and the slab's size wasn't varied for this case."], "doubts": ["Some of these results are doubtful; see the notes after them."], "reacting_bonds": {"mechanism_searched": "The reacting C atom gains H, and the Si atom from which it parts gains Cl.", "site_and_mechanism": "directly", "bonds_to_form": ["C49–H82", "Si48–Cl81"], "bonds_to_break": ["H82–Cl81", "C49–Si48"]}, "outcome": "One saddle was found on the path.", "values": [{"quantity": "barrier", "definition": "The energy of the saddle less that of the adsorbed complex. The path itself starts 0.48 eV above the latter, and no barrier between those two was calculated.", "eV": {"r²SCAN+rVV10": 1.92, "HSE06-D3(BJ)": 1.99, "rev-vdW-DF2": 1.8, "RPBE": 2.43, "ωB97M-V on a cluster": 2.18}, "agreement": "The slab's 3 methods with dispersion span 0.19 eV, or 10% of r²SCAN+rVV10's value.", "zero_point_term_to_add_eV": {"r²SCAN+rVV10": -0.06}}, {"quantity": "saddle's energy from the gas", "definition": "The energy of the saddle less that of the reactants apart. It's negative where the saddle lies below the gas's level.", "eV": {"r²SCAN+rVV10": 1.75, "HSE06-D3(BJ)": 1.81, "rev-vdW-DF2": 1.64, "RPBE": 2.49, "ωB97M-V on a cluster": 2.02}, "agreement": "The slab's 3 methods with dispersion agree on the sign, and span 0.17 eV, or 10% of r²SCAN+rVV10's value. RPBE, without dispersion, has the same sign as r²SCAN+rVV10.", "zero_point_term_to_add_eV": {"r²SCAN+rVV10": -0.05}}, {"quantity": "reverse barrier", "definition": "The energy of the saddle less that of the path's end.", "eV": {"r²SCAN+rVV10": 1.99, "HSE06-D3(BJ)": 2.09, "rev-vdW-DF2": 1.8, "RPBE": 1.83, "ωB97M-V on a cluster": 2.3}, "agreement": "The slab's 3 methods with dispersion span 0.29 eV, or 15% of r²SCAN+rVV10's value.", "zero_point_term_to_add_eV": {"r²SCAN+rVV10": -0.21}}, {"quantity": "largest rise", "definition": "Each method's own largest rise from one state to a later one, between the reactants and the products, among the states that it calculated. In r²SCAN+rVV10 it's from the adsorbed complex to the saddle.", "eV": {"r²SCAN+rVV10": 1.92, "HSE06-D3(BJ)": 1.99, "rev-vdW-DF2": 1.8, "RPBE": 2.49, "ωB97M-V on a cluster": 2.18}, "agreement": "The slab's 3 methods with dispersion span 0.19 eV, or 10% of r²SCAN+rVV10's value.", "zero_point_term_to_add_eV": {"r²SCAN+rVV10": -0.06}}, {"quantity": "adsorption energy", "definition": "The energy of the adsorbed complex less that of the reactants apart. It's negative where the gas binds, before it reacts. Only places near the reacting sites were searched.", "eV": {"r²SCAN+rVV10": -0.17, "HSE06-D3(BJ)": -0.17, "rev-vdW-DF2": -0.16, "RPBE": 0.06, "ωB97M-V on a cluster": -0.16}, "agreement": "The slab's 3 methods with dispersion agree on the sign, and span 0.01 eV, or 6% of r²SCAN+rVV10's value. RPBE, without dispersion, has the opposite sign to r²SCAN+rVV10.", "zero_point_term_to_add_eV": {"r²SCAN+rVV10": 0.02}}, {"quantity": "reaction energy", "definition": "The energy of the path's end less that of the reactants apart. It's negative where the step releases energy. The product is the minimum in which this path ends, and may not be the lowest.", "eV": {"r²SCAN+rVV10": -0.24, "HSE06-D3(BJ)": -0.28, "rev-vdW-DF2": -0.16, "RPBE": 0.66, "ωB97M-V on a cluster": -0.28}, "agreement": "The slab's 3 methods with dispersion agree on the sign, and span 0.12 eV, or 50% of r²SCAN+rVV10's value. RPBE, without dispersion, has the opposite sign to r²SCAN+rVV10.", "zero_point_term_to_add_eV": {"r²SCAN+rVV10": 0.17}}], "rate_constants": {"about": "log₁₀ of rates in s⁻¹ over one saddle at one site, by harmonic transition-state theory. Each takes its method's energies, and r²SCAN+rVV10's quantum vibrations of the atoms that the zero-point terms cover, with those under 50 cm⁻¹ raised to that. The spread is that of the methods with dispersion. It isn't the whole error, since tunnelling, other paths, anharmonic motion and the other atoms' entropy are left out. None is given where a barrier is too low for the theory, or from a molecule that the method binds by under 3kT. They haven't been checked against measurements, and aren't rates of growth or etching.", "tables": [{"of": "From the gas over the saddle. It's for a free site and an ideal gas at 1 Torr, and holds while adsorbed molecules mostly desorb again. None is given where they would mostly fill the site.", "rates": [{"celsius": 25, "log10_per_second": {"r²SCAN+rVV10": -26.2, "HSE06-D3(BJ)": -27.3, "rev-vdW-DF2": -24.4, "RPBE": -38.8, "ωB97M-V on a cluster": -30.8}, "spread_in_decades": 6.4}, {"celsius": 250, "log10_per_second": {"r²SCAN+rVV10": -13.8, "HSE06-D3(BJ)": -14.5, "rev-vdW-DF2": -12.8, "RPBE": -21.0, "ωB97M-V on a cluster": -16.4}, "spread_in_decades": 3.6}, {"celsius": 600, "log10_per_second": {"r²SCAN+rVV10": -7.1, "HSE06-D3(BJ)": -7.5, "rev-vdW-DF2": -6.5, "RPBE": -11.4, "ωB97M-V on a cluster": -8.6}, "spread_in_decades": 2.1}]}, {"of": "From the adsorbed complex over the saddle. The molecule can desorb instead, so this doesn't rank gases by how readily they react.", "rates": [{"celsius": 25, "log10_per_second": {"r²SCAN+rVV10": -20.2, "HSE06-D3(BJ)": -21.4, "rev-vdW-DF2": -18.2, "RPBE": null, "ωB97M-V on a cluster": -24.6}, "spread_in_decades": 6.4}, {"celsius": 250, "log10_per_second": {"r²SCAN+rVV10": -6.9, "HSE06-D3(BJ)": -7.6, "rev-vdW-DF2": -5.8, "RPBE": null, "ωB97M-V on a cluster": -9.4}, "spread_in_decades": 3.6}]}, {"of": "Backwards from the path's end over the saddle.", "rates": [{"celsius": 25, "log10_per_second": {"r²SCAN+rVV10": -17.3, "HSE06-D3(BJ)": -19.2, "rev-vdW-DF2": -14.2, "RPBE": -14.6, "ωB97M-V on a cluster": -22.6}, "spread_in_decades": 8.4}, {"celsius": 250, "log10_per_second": {"r²SCAN+rVV10": -4.1, "HSE06-D3(BJ)": -5.2, "rev-vdW-DF2": -2.3, "RPBE": -2.6, "ωB97M-V on a cluster": -7.1}, "spread_in_decades": 4.8}, {"celsius": 600, "log10_per_second": {"r²SCAN+rVV10": 3.0, "HSE06-D3(BJ)": 2.4, "rev-vdW-DF2": 4.1, "RPBE": 3.9, "ωB97M-V on a cluster": 1.2}, "spread_in_decades": 2.9}]}]}, "notes": ["A separate search over sites and conformers found no product of this equation alone that lies more than 0.05 eV below this path's."], "states": {"about": "All of these are r²SCAN+rVV10's, unless a key names another method. An atom's number is its place in the cell, and a bonded neighbour is any atom within about 1.3 times the sum of the covalent radii, which at a saddle can be a mere contact. Energies count from the surface before the step, with any arriving gas far away. An imaginary wavenumber is from DFT's curvature along a direction that the optimiser's model gave, so its size is roughly a lower limit. Stiff vibrations are the harmonic ones above 1300 cm⁻¹, of the atoms around the reacting bonds alone. A slab's gap and edges are those of the whole thin slab at its k-points, surface states and underside included, so they aren't the material's own. Those points omit Γ, so they can overstate even the slab's gap, and serve only to compare states. Where a molecule has no bound empty level, its LUMO is a state of its box. The dipole is the whole cell's, and is positive where its positive end is on top. Bader's charges are left out where their basins were doubtful, and on a slab with covalent bonds between like atoms, where their signs can mislead. Hirshfeld's are on another scale, and are usually several times smaller. ", "in_order": [{"state": "the surface before the step", "is": "a minimum", "lengths_Å": {"C49–Si48": 1.97}, "bonded_neighbours_Å": {"Si48": "C49 1.97, Si36 2.33, Si33 2.40, Si56 2.41", "C49": "Cl73 1.83, Si48 1.97, Si41 1.97, Si52 2.03"}, "hirshfeld_charges_e": {"Si48": 0.08, "C49": -0.18}, "gap_eV": {"r²SCAN+rVV10": 1.45, "HSE06-D3(BJ)": 1.91}, "band_edges_from_the_vacuum_eV": {"r²SCAN+rVV10": {"highest_filled": -6.22, "lowest_empty": -4.77}, "HSE06-D3(BJ)": {"highest_filled": -6.53, "lowest_empty": -4.62}}, "dipole_e_Å": -0.64}, {"state": "the arriving gas", "is": "a molecule of HCl", "lengths_Å": {"H82–Cl81": 1.28}, "stiff_vibrations_per_cm": [2979], "bonded_neighbours_Å": {"Cl81": "H82 1.28", "H82": "Cl81 1.28"}, "hirshfeld_charges_e": {"Cl81": -0.11, "H82": 0.11}, "homo_lumo_gap_eV": {"r²SCAN+rVV10": 7.79, "HSE06-D3(BJ)": 8.3}}, {"state": "the adsorbed complex", "is": "a minimum off the path, the lowest that was found with the gas whole, which may lie at another site", "energy_eV": -0.17, "lengths_Å": {"H82–Cl81": 1.28, "H82–Cl80": 2.53, "Cl81–Cl73": 3.62}, "stiff_vibrations_per_cm": [2895], "bonded_neighbours_Å": {"Cl73": "C49 1.83", "Cl80": "Si56 2.07", "Cl81": "H82 1.28", "H82": "Cl81 1.28"}, "hirshfeld_charges_e": {"Cl73": -0.01, "Cl80": -0.07, "Cl81": -0.12, "H82": 0.06}, "gap_eV": {"r²SCAN+rVV10": 1.45, "HSE06-D3(BJ)": 1.91}, "dipole_e_Å": -0.81}, {"state": "the path's start", "is": "a minimum", "energy_eV": 0.31, "lengths_Å": {"C49–H82": 3.03, "Si48–Cl81": 3.6, "H82–Cl81": 1.31, "C49–Si48": 1.99}}, {"state": "the saddle", "is": "a saddle", "energy_eV": 1.75, "lengths_Å": {"C49–H82": 1.5, "Si48–Cl81": 2.69, "H82–Cl81": 1.58, "C49–Si48": 2.51}, "angles_deg": {"Cl81–H82–C49": 164, "Si48–C49–H82": 49, "H82–Cl81–Si48": 44, "C49–Si48–Cl81": 72}, "imaginary_wavenumber_per_cm": 1144, "bonded_neighbours_Å": {"Si48": "H82 1.89, Si36 2.37, Si56 2.38, Si33 2.40, Cl81 2.69", "C49": "Cl73 1.82, Si41 1.98, Si52 2.02", "Cl81": "H82 1.58, Si48 2.69", "H82": "Cl81 1.58, Si48 1.89"}, "hirshfeld_charges_e": {"Si48": 0.11, "C49": -0.15, "Cl81": -0.11, "H82": 0.01}, "gap_eV": {"r²SCAN+rVV10": 1.39, "HSE06-D3(BJ)": 1.86}, "dipole_e_Å": -0.67}, {"state": "the path's end", "is": "a minimum", "energy_eV": -0.24, "lengths_Å": {"C49–H82": 1.09, "Si48–Cl81": 2.12, "H82–Cl81": 2.25, "C49–Si48": 3.44}, "stiff_vibrations_per_cm": [3096], "bonded_neighbours_Å": {"Si48": "Cl81 2.12, Si33 2.32, Si56 2.36, Si36 2.44", "C49": "H82 1.09, Cl73 1.79, Si52 1.95, Si41 1.97", "Cl81": "Si48 2.12", "H82": "C49 1.09"}, "hirshfeld_charges_e": {"Si48": 0.1, "C49": -0.17, "Cl81": -0.04, "H82": -0.01}, "gap_eV": {"r²SCAN+rVV10": 1.57, "HSE06-D3(BJ)": 2.04}, "dipole_e_Å": -0.67}]}, "structures": {"about": "Positions in Å of the reacting groups and the atoms that hold them, with the vacuum along +z. The minima and saddles are r²SCAN+rVV10's. The slab is periodic in its plane, so two bonded atoms may be printed a cell apart.", "the path's start": "Si33 0.05 5.45 12.59; Si36 2.69 2.73 12.18; Si41 4.06 6.49 13.66; Si48 1.65 4.09 13.80; C49 3.30 4.90 14.57; Si52 4.70 3.43 14.74; Si56 0.64 2.20 14.97; Cl73 3.03 5.55 16.27; Cl81 -0.25 5.40 16.56; H82 1.05 5.52 16.50", "the saddle": "Si33 0.01 5.45 12.50; Si36 2.72 2.75 12.21; Si41 4.14 6.52 13.76; Si48 1.44 4.00 13.77; C49 3.52 4.95 14.80; Si52 4.78 3.38 14.76; Si56 0.53 2.16 14.97; Cl73 3.70 5.50 16.53; Cl81 0.70 5.64 15.77; H82 2.06 5.19 15.10", "the path's end": "Si33 -0.15 5.43 12.30; Si36 2.69 2.88 12.37; Si41 4.31 6.46 13.88; Si48 1.00 4.01 13.73; C49 4.05 4.90 15.06; Si52 5.18 3.32 14.88; Si56 0.40 2.08 14.94; Cl73 4.00 5.42 16.77; Cl81 1.05 5.44 15.30; H82 3.06 4.50 14.86"}, "notes_on_the_results": {"doubts": ["The path's start lies 0.48 eV above the adsorbed complex. No path up to it was converged, so a higher saddle may lie there."]}, "run_times": ["search for the step's paths with the learned potential PET-MAD and D3(BJ) (82 atoms): 2,115 s on 16 vCPUs (AMD EPYC).", "starts for a second search with the learned potential PET-MAD and D3(BJ) (82 atoms): 254 s on 8 vCPUs (AMD EPYC).", "searches for saddles and their ends with a learned potential, and not DFT (82 atoms): 34 s on one shared H100.", "single points on a second search's paths with the learned potential PET-MAD and D3(BJ) (82 atoms): 32 s on 4 vCPUs (AMD EPYC).", "search for the lowest product with the learned potential PET-MAD and D3(BJ) (82 atoms): 227 s on 16 vCPUs (AMD EPYC).", "first guesses at the step's saddles with the learned potential PET-MAD and D3(BJ) (82 atoms): 249 s on 16 vCPUs (AMD EPYC).", "relaxations with a learned potential, and not DFT (82 atoms): 23 s on one shared H100.", "checks of the proposed structures with the learned potential PET-MAD and D3(BJ) (82 atoms): 22 s on 8 vCPUs (AMD EPYC).", "single points of a molecule or a capped cluster in HSE06-D3(BJ), ωB97M-V, r²SCAN+rVV10, in a triple-zeta basis, in PySCF, 4 runs (25 to 27 atoms): 242 to 251 s each on 16 vCPUs (AMD EPYC, Intel Xeon).", "single points of a molecule or a capped cluster in HSE06-D3(BJ), ωB97M-V, r²SCAN+rVV10, in a triple-zeta basis, in PySCF (2 atoms): 6 s on 8 vCPUs (AMD EPYC)."]}